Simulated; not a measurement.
{"formula": "MgCd4Se5", "space_group": "I-4", "property": "point defect", "of": {"defect": "V on Mg's site"}, "method": {"name": "r²SCAN+rVV10 supercell at one k-point, searched from several starting structures in PBEsol, corrected for its size, and set against HSE06's band edges", "program": "VASP 6.6.1, with our DFT code for the band edges and the permittivity, and pydefect 0.10.1 for the correction", "known_error": "Twenty-nine levels of Ti to Cu, nearly all in tetrahedral semiconductors, were 0.2 eV from measured ones on average, but both in gaps of over 3.5 eV were 0.8 too high; formation energies were 0.5 eV off for Schottky and Frenkel pairs, nearly all in halides, and a like calculation of neutral oxygen vacancies was 0.8 eV off."}, "notes": ["Charges from +3 to −1 were calculated, in a supercell of 50 atoms whose images lie 9.6 Å apart. There, at one mean-value k-point, away from Γ, VASP relaxed 25 defect structures with PBEsol, and then, with r²SCAN+rVV10, the best at each charge that the defect held. A relaxation stops, often at its first step in the second functional, once it is predicted to gain under 4 meV more in the first or 8 meV in the second, and that gain is counted. One that runs out of steps may have up to 50 meV left. The size correction (after Kumagai and Oba) uses a static permittivity of 9.0.", "The remaining notes are on the crystal's structure and ground state.", "The gap in r²SCAN+rVV10 is typically 20 to 30% too narrow, by our tests."], "caution": "Some of these results are doubtful; see the notes after them.", "values": {"host_band_gap_eV": 1.94, "stable_charges": [2, 1, 0], "transition_levels": [{"charges": "+2/+1", "above_valence_band_eV": 0.05, "below_conduction_band_eV": 1.89}, {"charges": "+1/0", "above_valence_band_eV": 1.64, "below_conduction_band_eV": 0.3}], "formation_energy_with_fermi_level_at_valence_band_top_eV": {"+3": -0.35, "+2": -0.53, "+1": -0.48, "0": 1.16, "-1": 4.04}, "formation_energy_with_fermi_level_in_mid_gap_eV": 0.49, "growth_for_these_energies": {"favours_the_defect": "most", "chemical_potentials_from_elements_at_0_K_eV": {"V": -0.68, "Mg": -1.49}, "in_equilibrium_with": ["the phases into which the crystal would decompose, in its place", "solid MgSe from the Materials Project", "solid VSe from the Materials Project"]}, "unpaired_electrons": {"+2": 1, "+1": 2, "0": 3}, "capture_of_a_carrier": {"charge_before": 0, "captures": "hole", "zero_phonon_line_eV": 1.63, "relaxation_energy_eV": 0.33, "mean_phonon_energy_meV": 21, "huang_rhys_factor": 15.4, "classical_barrier_to_nonradiative_capture_eV": 1.32, "emission_peak_if_radiative_eV": 1.31, "emission_width_at_300_K_eV": 0.31}}, "structure": {"cell": {"a": 9.589, "c": 6.065}, "sites": [["Mg", "2a", 0, 0, 0], ["Cd", "8g", 0.1003, 0.2984, 0.5008], ["Se", "2c", 0, 0.5, 0.25], ["Se", "8g", 0.0973, 0.8044, 0.757]], "relaxed_in": "r²SCAN+rVV10", "starting_structure": "a calculated one, made by putting other elements into a structure from the Materials Project or the Crystallography Open Database and relaxing it with the learned potential PET-OMat"}, "ground_state": {"method": "r²SCAN+rVV10", "program": "our DFT code", "energy_above_hull_meV_per_atom": 6, "magnetic_order": "none"}, "notes_on_the_results": {"notes": ["Aligned by the mean electrostatic potential, HSE06's valence-band top lies 0.28 eV below r²SCAN+rVV10's, and its conduction-band bottom 0.21 eV above r²SCAN+rVV10's, whose gap is 1.44 eV with the supercell's settings. Unless it is said below, a deep level stays put while those edges move, so its depth changes by that edge's shift.", "At a charge of +2, with one unpaired electron and 82% of the atoms' spin on one V, it has 4 Se at 2.38 Å, where Mg had 4 Se at 2.56 Å. At a charge of +1, with two unpaired electrons and 91% of the atoms' spin on one V, it has 4 Se at 2.46 Å, where Mg had 4 Se at 2.56 Å. At a charge of 0, with three unpaired electrons and 92% of the atoms' spin on one V, it has 4 Se at 2.53 Å, where Mg had 4 Se at 2.56 Å.", "These energies put the crystal 6 meV per atom above its competing phases of other formulas, which is within the functional's error, so it is taken as level with them, which narrows the chemical potentials' range or fixes them.", "At a charge of 0 the defect can capture a hole from the valence-band top, which frees 1.63 eV. The atoms then move, by 3.3 amu^½ Å in mass-weighted distance, and give 0.33 eV to phonons, so the emission peaks at 1.31 eV. Of that relaxation, 0.10 eV is the correction for the cell's size, mostly for the ions' polarisation beyond it. The motion and its forces are only those within the cell. By the forces that set off that motion, the phonons' mean energy is 21 meV, and so the Huang–Rhys factor is 15. That makes the band 0.20 eV wide at half its height in the cold, and 0.31 eV at 300 K. The two states' parabolas cross 1.3 eV up, which is the classical barrier to capture without light. Any error in HSE06's gap passes into these energies. Stiff modes rule the phonons' mean energy, so the Huang–Rhys factor is a lower bound. This isn't the light of a transition within V's own d or f shells, which wasn't calculated. In our tests in GaN, this method's emission peaks were 0.15 to 0.9 eV too low.", "Where V has a partly filled d or f shell, its levels are less sure, since r²SCAN misplaces such a shell. That near the valence-band top, and at so high a charge, (+2/+1) may not lie in the gap at all, given the error of the correction for the cell's size.", "With the Fermi level less than 0.48 eV above the valence-band top its energy is below zero, so it would form until it had pushed the Fermi level back.", "At a charge of +3 and −1, where it isn't stable, the last carriers may be the band's own, which only so small a cell holds near the defect. The level (+2/+1) lies inside r²SCAN's own valence band, and would leave the gap if it moved with that edge to HSE06's. Only the nearest neighbours are listed, so longer bonds may be left out."]}, "run_times": {"this_property": ["Our DFT code, r²SCAN single point, 2 runs (10 atoms): 7 s (32 k-points) and 14 s (160 k-points) on 4 vCPUs (AMD EPYC).", "Our DFT code, r²SCAN single point with band energies, 2 runs (10 atoms, 32 k-points): 7 s (bands at 3 k-points) and 23 s (bands at 45 k-points) on 4 vCPUs (AMD EPYC).", "Our DFT code, HSE06 single point (10 atoms, 45 k-points): 44 s on 16 vCPUs (Intel Xeon).", "Our DFT code, r²SCAN single point with band energies (10 atoms, 81 k-points, bands at 4 k-points): 11 s on 4 vCPUs (AMD EPYC).", "Our DFT code, r²SCAN DFPT Γ-point phonons, permittivity and Born charges with their ground state (10 atoms, 48 k-points, 192-point k-mesh for the density and further k-points of its own for the field's response): 6.6 min on 4 vCPUs (Intel Xeon Platinum 8488C).", "pydefect, finite-size charge corrections, 27 runs: 2 to 3 s each on 4 vCPUs, summing to 62 s.", "Its runs, timed or not, include those on the perfect crystal, and any on an element, but not those behind its hull of competing phases."]}}